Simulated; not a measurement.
{"formula": "TlMnScBr6", "space_group": "P-31c", "property": "band gap", "method": {"name": "HSE06, without phonons or spin–orbit coupling, but for the values that name the coupling", "program": "dft", "known_error": "In our tests on 44 magnetic insulators of 3d metals, HSE06 missed the measured gap, mostly an edge of absorption, by 0.7 eV on average, and was usually too wide."}, "notes": ["HSE06's band edges were sought on its k-mesh, at points where the ground state's bands lie at or near their edges, and where its own levels pointed to a narrower gap. So a place that symmetry doesn't fix is usually taken from those bands, and is only rough.", "Excitations within a partly filled d shell can absorb light far below this gap.", "That is with the moments along c, and is only an estimate, since a magnet's band edges may be other states in the two methods.", "Coordinates of k are in the reciprocal axes of the conventional cell.", "The remaining notes are on the crystal's structure and ground state.", "r²SCAN+U+rVV10 can choose the wrong magnetic order, or give one to a crystal that really has none."], "caution": "The crystal's structure or ground state is in some doubt; see the notes after the results.", "values": {"band_gap_eV": 3.67, "gap_type": "indirect", "valence_top_at": "near k = (0.33, 0.33, 0.32)", "conduction_bottom_at": "M", "least_direct_gap_eV": 3.76, "least_direct_gap_at": "near k = (0.33, 0.33, 0.32)", "band_gap_with_spin_orbit_eV": 3.6, "sizes_of_the_largest_moments_within_atomic_spheres_μB": {"Mn": 4.56}}, "structure": {"cell": {"a": 6.921, "c": 14.003}, "sites": [["Tl", "2b", 0, 0, 0], ["Mn", "2c", "1/3", "2/3", 0.25], ["Sc", "2d", "2/3", "1/3", 0.25], ["Br", "12i", 0.0039, 0.3763, 0.6397]], "relaxed_in": "r²SCAN+U+rVV10 (U = 1.7 eV on Mn)", "starting_structure": "a calculated one from the Alexandria database"}, "ground_state": {"method": "r²SCAN+U+rVV10", "program": "dft", "energy_above_hull_meV_per_atom": 34, "band_gap_eV": 2.82, "band_gap_with_spin_orbit_eV": 2.75, "magnetic_order": "antiferromagnetic", "kind_of_order_is_decided_in_this_method": false}, "notes_on_the_results": {"notes": ["The gap with spin–orbit coupling is HSE06's, less the 0.07 eV that the coupling takes from the gap in r²SCAN+U+rVV10 on this structure.", "The remaining notes are on the crystal's structure and ground state.", "The magnetic order is undecided, since the lowest states are too close to rank with confidence.", "The gap depends on the order: in r²SCAN+U+rVV10 and on the same k-points, another state, with a net moment of 5.0 μB per formula unit, has a gap that is 0.17 eV narrower."]}, "run_times": {"this_property": ["HSE06 single point with band energies (18 atoms, 18 k-points, bands at 3 k-points, spin-polarised): 2.2 min on 16 vCPUs (Intel Xeon)."]}}